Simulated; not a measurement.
{"material": "amorphous Ti₀.₈Si₀.₂O₁.₇₁N₀.₁₉ on GaN", "family": "amorphous insulators on GaN and silicon carbide", "design": {"channel": "GaN", "host": "Ti", "guest": "Si", "share": 0.2, "nitrogen": 0.1}, "what": "one cell of amorphous Ti₀.₈Si₀.₂O₁.₇₁N₀.₁₉", "formula": "Ti28N6O61Si7", "method": "Quenched from the melt with the learned potential PET-MAD, which also gave the vibrations, and relaxed with its cell in r²SCAN (our DFT code). The gap with vibrations is from one snapshot, so its difference from the gap at rest is noisy. A gap is at Γ. It passes over one filled level for every 20 anions, and up to as many empty ones that are spread over fewer than ten atoms. The number of empty levels that are passed over is 2 in r²SCAN, 0 in HSE06, and in dielectric-dependent PBE0 0 at rest and 0 in the snapshot. So those four gaps may not all end on the same level. With no empty level passed over in each, and the same filled ones, the gaps would be 2.81, 3.84, 4.51 and 4.22 eV. Our DFT code is version 0.2.0, and VASP is version 6.6.1, in our patched build r10. PET-MAD gives forces in two ways, as the gradient of its energy and by a quicker direct prediction, which needn't agree with it. This cell was quenched with the gradient, and the glasses in the method's own check against measurements with the direct forces. The optical permittivity is from r²SCAN in VASP.", "check_against_measurements": {"summary": "Barriers for holes were compared with 18 photoemission values from three groups, mostly of simple oxides on GaN. A change of insulator within one group's values was 0.63 eV off, against 1.03 eV for predicting no change, but among the metal oxides alone it was hardly better than predicting no change. Barriers for electrons failed the same check (1.6 eV off, no better than no change), and oxynitrides, the interface's own dipole and the other properties are unchecked.", "properties": {"barrier for holes": {"bar": "missed, with an error in a change of 0.63 eV, where 0.5 was allowed and predicting no change gives 1.03", "least_change_taken_as_resolved": "0.65 eV"}}, "failed": {"barrier for electrons": "an error in a change of 1.63 eV, against a bar of 0.50 and 1.60 for predicting no change"}}, "known_limit": "Against 12 measured cases on GaN and SiC, ten of this method's conduction edges were within about 0.8 eV, as often high as low. MgO's was about 3 eV too low, and that of an oxide of Al and Ti 1.5 eV too high. So a change in the barrier for electrons between insulators was no better than predicting none.", "caveats": ["By our own rule, a cell is partly crystallised if its cations' strongest Bragg peak is over half a perfect crystal's. Glassy ones have 0.15 to 0.4 of it, and some lie between.", "The hybrid's gaps of these glasses can miss those of real films by about 2 eV either way. Silica's is 9.9 eV against a measured 8.9 (Afanas'ev and Stesmans, 2000), and MgO's barriers on GaN are 2.3 eV for holes and 0.1 for electrons, against a measured 1.2 and 2.8 (Supardan and colleagues, 2019)."], "quench_ps": 14.1, "partly_crystallised": false, "density_g_cm3": 3.059, "optical_permittivity_zz": 4.173, "gap_ev": {"r2scan": 2.988, "hse06": 3.845, "dielectric_dependent_pbe0": 4.513, "dielectric_dependent_pbe0_with_vibrations": 4.223}, "cations": {"Si": {"anions_around": 4.0, "median_bond_angstrom": 1.625}, "Ti": {"anions_around": 5.321, "median_bond_angstrom": 1.926}}, "largest_force_left_ev_angstrom": 0.059, "structure_from_learned_potential": {"lattice_angstrom": [[11.231, 0.0, 0.0], [0.0, 11.231, 0.0], [0.0, 0.0, 11.231]], "sites_fractional": [["O", 0.3884, 0.9646, 0.9277], ["Ti", 0.4128, 0.8218, 0.6405], ["Ti", 0.3941, 0.3482, 0.8871], ["O", 0.3799, 0.9789, 0.6421], ["Si", 0.6736, 0.7755, 0.7734], ["O", 0.154, 0.8448, 0.8923], ["O", 0.7691, 0.7649, 0.6643], ["Si", 0.8657, 0.5168, 0.2268], ["O", 0.3848, 0.7246, 0.0538], ["O", 0.7067, 0.4727, 0.6442], ["Ti", 0.1218, 0.386, 0.99], ["O", 0.8242, 0.0287, 0.0574], ["O", 0.8279, 0.5207, 0.8724], ["O", 0.8508, 0.0649, 0.519], ["Ti", 0.4804, 0.6345, 0.4325], ["Ti", 0.6335, 0.1863, 0.793], ["O", 0.3028, 0.4972, 0.788], ["N", 0.455, 0.2017, 0.8067], ["Ti", 0.7673, 0.1122, 0.1882], ["O", 0.9655, 0.326, 0.9793], ["O", 0.293, 0.4154, 0.0204], ["Ti", 0.9478, 0.7503, 0.3513], ["O", 0.2356, 0.8189, 0.613], ["O", 0.143, 0.0258, 0.4739], ["N", 0.6225, 0.0839, 0.9224], ["O", 0.6008, 0.1648, 0.6171], ["O", 0.2571, 0.7112, 0.3308], ["O", 0.6478, 0.1517, 0.3382], ["O", 0.146, 0.0598, 0.2327], ["O", 0.8851, 0.1103, 0.2923], ["Ti", 0.8086, 0.9514, 0.3783], ["Ti", 0.4592, 0.1133, 0.9538], ["Ti", 0.156, 0.2264, 0.7192], ["N", 0.8019, 0.7892, 0.4195], ["O", 0.705, 0.9614, 0.2495], ["O", 0.074, 0.2453, 0.3647], ["O", 0.7772, 0.084, 0.7553], ["Ti", 0.0517, 0.0822, 0.3533], ["O", 0.2597, 0.1526, 0.6183], ["Ti", 0.5465, 0.9951, 0.344], ["O", 0.2499, 0.8885, 0.1126], ["O", 0.1596, 0.0469, 0.7762], ["O", 0.3781, 0.3313, 0.2857], ["O", 0.5708, 0.8447, 0.697], ["O", 0.1366, 0.4742, 0.3396], ["Ti", 0.3374, 0.2943, 0.1312], ["Si", 0.0793, 0.3576, 0.2763], ["O", 0.068, 0.4659, 0.7801], ["O", 0.7519, 0.2537, 0.1056], ["Ti", 0.6743, 0.7929, 0.5297], ["Ti", 0.6846, 0.4838, 0.7955], ["O", 0.1885, 0.3593, 0.6277], ["Ti", 0.7758, 0.9975, 0.9105], ["Ti", 0.9822, 0.5745, 0.8622], ["N", 0.4615, 0.2769, 0.0233], ["Ti", 0.1889, 0.6014, 0.4221], ["O", 0.5499, 0.4483, 0.4052], ["O", 0.3759, 0.7502, 0.807], ["Ti", 0.6991, 0.4671, 0.471], ["Ti", 0.8113, 0.3624, 0.0074], ["O", 0.9484, 0.9809, 0.8469], ["N", 0.4553, 0.9127, 0.2461], ["O", 0.6586, 0.9567, 0.4758], ["O", 0.6154, 0.6466, 0.8103], ["Ti", 0.4279, 0.1502, 0.5829], ["Ti", 0.3125, 0.8283, 0.9528], ["O", 0.7917, 0.5156, 0.3519], ["O", 0.183, 0.5952, 0.6095], ["Si", 0.4151, 0.3892, 0.4117], ["O", 0.2056, 0.2851, 0.8658], ["Ti", 0.3699, 0.7801, 0.2103], ["Si", 0.21, 0.0268, 0.1103], ["O", 0.7573, 0.3125, 0.4867], ["Si", 0.1886, 0.4829, 0.6979], ["Ti", 0.4382, 0.6022, 0.7756], ["Ti", 0.0792, 0.7501, 0.6231], ["O", 0.0281, 0.9144, 0.6348], ["O", 0.9992, 0.1836, 0.6818], ["O", 0.3173, 0.1246, 0.0934], ["O", 0.483, 0.6681, 0.283], ["Ti", 0.7093, 0.1639, 0.4896], ["O", 0.9342, 0.6438, 0.226], ["O", 0.6382, 0.6342, 0.4902], ["Ti", 0.2015, 0.9861, 0.6173], ["O", 0.7905, 0.4932, 0.1059], ["N", 0.0451, 0.6949, 0.4714], ["O", 0.0027, 0.6927, 0.7581], ["O", 0.7105, 0.3238, 0.8621], ["Si", 0.0902, 0.9733, 0.8827], ["O", 0.15, 0.3211, 0.1512], ["O", 0.1124, 0.0463, 0.0051], ["O", 0.4419, 0.0817, 0.4434], ["O", 0.3469, 0.5164, 0.4396], ["O", 0.7265, 0.8439, 0.887], ["O", 0.972, 0.9121, 0.3327], ["O", 0.0728, 0.5409, 0.9961], ["Ti", 0.9218, 0.0469, 0.676], ["O", 0.5165, 0.4543, 0.8335], ["O", 0.4157, 0.3032, 0.5252], ["O", 0.4839, 0.7998, 0.4875], ["O", 0.4392, 0.6303, 0.625], ["O", 0.9495, 0.3989, 0.2323]]}, "structure_after_r2scan": {"lattice_angstrom": [[11.238, -0.012, -0.009], [-0.012, 11.384, -0.03], [-0.009, -0.03, 11.018]], "sites_fractional": [["O", 0.3867, 0.9641, 0.9261], ["Ti", 0.4118, 0.8222, 0.6415], ["Ti", 0.3946, 0.3479, 0.8843], ["O", 0.3804, 0.9776, 0.6431], ["Si", 0.6722, 0.7728, 0.7783], ["O", 0.1532, 0.8448, 0.8922], ["O", 0.768, 0.7591, 0.6682], ["Si", 0.8668, 0.52, 0.224], ["O", 0.3816, 0.7241, 0.0543], ["O", 0.7046, 0.474, 0.6442], ["Ti", 0.1227, 0.3902, 0.9854], ["O", 0.8282, 0.0319, 0.0578], ["O", 0.8292, 0.5209, 0.8706], ["O", 0.8501, 0.0637, 0.5198], ["Ti", 0.4772, 0.6342, 0.43], ["Ti", 0.6383, 0.1879, 0.7929], ["O", 0.3037, 0.4948, 0.7852], ["N", 0.4582, 0.2001, 0.7989], ["Ti", 0.7644, 0.1142, 0.1869], ["O", 0.9675, 0.3282, 0.9751], ["O", 0.2944, 0.4128, 0.0186], ["Ti", 0.9485, 0.7537, 0.3467], ["O", 0.2354, 0.819, 0.6116], ["O", 0.1375, 0.0307, 0.4777], ["N", 0.6222, 0.0852, 0.9242], ["O", 0.6082, 0.1677, 0.6151], ["O", 0.2649, 0.7086, 0.3371], ["O", 0.6474, 0.1517, 0.3373], ["O", 0.1477, 0.0624, 0.237], ["O", 0.8808, 0.1116, 0.2952], ["Ti", 0.8067, 0.951, 0.3787], ["Ti", 0.4579, 0.1129, 0.9477], ["Ti", 0.1555, 0.2276, 0.7144], ["N", 0.8039, 0.7892, 0.4195], ["O", 0.7041, 0.9631, 0.2475], ["O", 0.0676, 0.2473, 0.3645], ["O", 0.7795, 0.0854, 0.7589], ["Ti", 0.0472, 0.0858, 0.3543], ["O", 0.2632, 0.1523, 0.6203], ["Ti", 0.546, 0.9936, 0.3468], ["O", 0.2507, 0.8906, 0.1159], ["O", 0.1559, 0.0441, 0.7749], ["O", 0.3772, 0.3278, 0.2869], ["O", 0.5705, 0.8414, 0.7001], ["O", 0.1344, 0.4732, 0.3403], ["Ti", 0.3345, 0.2907, 0.1303], ["Si", 0.0764, 0.3583, 0.2751], ["O", 0.0718, 0.4651, 0.7864], ["O", 0.7521, 0.2553, 0.1071], ["Ti", 0.6748, 0.7887, 0.5305], ["Ti", 0.6832, 0.4855, 0.7984], ["O", 0.1838, 0.3599, 0.6229], ["Ti", 0.7738, 0.9966, 0.9114], ["Ti", 0.9829, 0.5755, 0.8655], ["N", 0.4602, 0.274, 0.0211], ["Ti", 0.1882, 0.5994, 0.4233], ["O", 0.5507, 0.4461, 0.402], ["O", 0.3739, 0.7496, 0.8069], ["Ti", 0.6984, 0.47, 0.4692], ["Ti", 0.8136, 0.3626, 0.0083], ["O", 0.9468, 0.9762, 0.8473], ["N", 0.4559, 0.9123, 0.2461], ["O", 0.6578, 0.9489, 0.4763], ["O", 0.6138, 0.6461, 0.817], ["Ti", 0.4313, 0.1529, 0.5881], ["Ti", 0.3115, 0.8301, 0.9538], ["O", 0.7942, 0.5208, 0.3517], ["O", 0.1805, 0.5936, 0.6081], ["Si", 0.4163, 0.3882, 0.4134], ["O", 0.2097, 0.2834, 0.8617], ["Ti", 0.3719, 0.7784, 0.2129], ["Si", 0.2103, 0.0267, 0.1122], ["O", 0.7614, 0.3182, 0.4822], ["Si", 0.1878, 0.4816, 0.6961], ["Ti", 0.4365, 0.6023, 0.7783], ["Ti", 0.0795, 0.7525, 0.6234], ["O", 0.0261, 0.9104, 0.6337], ["O", 0.9982, 0.1823, 0.6804], ["O", 0.3159, 0.124, 0.092], ["O", 0.4861, 0.6678, 0.2777], ["Ti", 0.7157, 0.1713, 0.4861], ["O", 0.9367, 0.6445, 0.2206], ["O", 0.6358, 0.6339, 0.4874], ["Ti", 0.2038, 0.9857, 0.6181], ["O", 0.7879, 0.4947, 0.1032], ["N", 0.0475, 0.6976, 0.4674], ["O", 0.0059, 0.6908, 0.7614], ["O", 0.7107, 0.3254, 0.8636], ["Si", 0.0881, 0.9706, 0.8838], ["O", 0.1487, 0.3214, 0.1498], ["O", 0.1101, 0.0441, 0.0074], ["O", 0.4447, 0.0825, 0.4458], ["O", 0.3477, 0.5131, 0.4393], ["O", 0.724, 0.8439, 0.8929], ["O", 0.9699, 0.914, 0.3285], ["O", 0.0744, 0.542, 0.0016], ["Ti", 0.9247, 0.0451, 0.6775], ["O", 0.5157, 0.4548, 0.8359], ["O", 0.4183, 0.3038, 0.5292], ["O", 0.481, 0.7971, 0.4866], ["O", 0.44, 0.6288, 0.6256], ["O", 0.9482, 0.4021, 0.2281]]}, "run_times": ["r²SCAN and HSE06 on the channel's crystal in our DFT code (4 atoms): 11 s on 16 vCPUs (Intel Xeon).", "melt and quench of the insulator on the channel with PET-MAD, 10 runs (290 atoms): 901 to 2,071 s each on 16 vCPUs (AMD EPYC, Intel Xeon).", "r²SCAN relaxation of the stack in our DFT code, 10 runs (380 atoms): 364 to 764 s each on 16 vCPUs (AMD EPYC).", "melt, quench and vibrations of the glass with PET-MAD, on its energy's gradient, 6 runs (102 atoms): 2,100 to 6,416 s each on 4 vCPUs (AMD EPYC, Intel Xeon).", "r²SCAN relaxation of the glass in our DFT code, 6 runs (102 atoms): 145 to 628 s each on 16 vCPUs (AMD EPYC, Intel Xeon).", "levels of the glass in our DFT code, once with HSE06 and twice with dielectric-dependent PBE0, 6 runs (102 atoms): 297 to 388 s each on 16 vCPUs (AMD EPYC)."]}